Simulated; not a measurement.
{"formula": "Pd2PtAg", "space_group": "R-3m", "property": "relaxed structure and formation energy", "method": {"name": "r²SCAN", "program": "dft", "known_error": "On alloys and other crystals with few anions or none in our tests, it missed measured formation enthalpies by 0.05 eV per atom and volumes by 1.5% on average. Its competing phases and elements may have used any of our builds. Put on one zero, their energies agreed within 0.13 meV per atom in nine of ten, but about one magnetic run in fifty ended in another state."}, "notes": ["A learned potential took the relaxation's first steps, and DFT finished it. No distortion of lower symmetry was looked for, except any that an order of spins or orbitals brings, so the crystal may be unstable against one.", "The values with spin–orbit coupling rest on a further run, with no atom moved and the spins started along c. All the others leave it out.", "The hull is built from a list of measured and predicted phases of these elements, in the same method. Most of those were relaxed by a learned potential and then loosely by DFT, which in a few left the potential's cell as it was.", "In our tests the cohesive energies of 22 transition metals missed by 0.4 eV per atom on average, and a compound carries its elements' errors in proportion.", "The states at the Fermi level are averaged over about 0.1 eV.", "The formation energy is relative to fcc Pd (ferromagnetic in r²SCAN, unlike the real metal; the moments lower that metal by about 10 meV per Pd atom), fcc Pt and fcc Ag."], "caution": "Some of these results are doubtful; see the notes after them.", "structure": {"cell": {"a": 2.78, "c": 27.759}, "sites": [["Pd", "6c", 0, 0, 0.2509], ["Pt", "3a", 0, 0, 0], ["Ag", "3b", 0, 0, 0.5]], "relaxed_in": "r²SCAN", "before_relaxation": {"source": "a calculated one from the Alexandria database", "space_group": "R-3m", "cell": {"a": 2.804, "c": 28.085}, "sites": [["Pd", "6c", 0, 0, 0.251], ["Pt", "3a", 0, 0, 0], ["Ag", "3b", 0, 0, 0.5]]}}, "values": {"formation_energy_eV_per_atom": -0.034, "energy_above_hull_meV_per_atom": 31, "cohesive_energy_eV_per_atom": 4.22, "band_gap_eV": 0.0, "states_at_fermi_level_per_eV_per_atom": 0.99, "unenhanced_sommerfeld_coefficient_mJ_per_K2_per_mol_of_atoms": 2.34, "density_g_per_cm3": 13.83, "volume_Å3_per_atom": 15.49, "magnetic_order": "ferromagnetic", "kind_of_order_is_decided_in_this_method": false, "net_moment_μB_per_formula_unit": 0.71, "formation_energy_with_spin_orbit_eV_per_atom": -0.037, "band_gap_with_spin_orbit_eV": 0.0, "states_at_fermi_level_with_spin_orbit_per_eV_per_atom": 1.05, "dimensions_of_bonding": 3, "is_polar": false, "nearest_neighbours_Å": {"Ag–Ag": 2.78, "Pd–Pd": 2.78, "Pt–Pt": 2.78}, "neighbours": {"Pd": "6 Pd at 2.78 Å, 3 Pt at 2.80 Å and 3 Ag at 2.84 Å [cuboctahedron]", "Pt": "6 Pt at 2.78 Å and 6 Pd at 2.80 Å [cuboctahedron]", "Ag": "6 Ag at 2.78 Å and 6 Pd at 2.84 Å [cuboctahedron]"}, "lowest_mixture_of_other_formulas": [{"formula": "PdAg", "space_group": "R-3m", "share_of_atoms": 0.5, "formation_energy_eV_per_atom": -0.076, "structure_is_from": "the Materials Project"}, {"formula": "PdPt", "space_group": "R-3m", "share_of_atoms": 0.5, "formation_energy_eV_per_atom": -0.04, "structure_is_from": "the Materials Project"}], "energy_above_that_mixture_meV_per_atom": 23}, "notes_on_the_results": {"notes": ["Another state ties with parallel spins, which are shown by convention.", "The crystal lies 31 meV per atom above another structure of this formula, one from OQMD in space group Cmmm. That structure has a formation energy of −0.066 eV per atom and 15.4 Å³ per atom, and is listed with 4 atoms in its primitive cell. On its own mesh of k-points, that structure's gap is zero in r²SCAN.", "The magnetic order is undecided, since the lowest states are too close to rank with confidence. DFT often gives a metal weak moments that the real one lacks, so this one's may not be real.", "Spin–orbit coupling takes its largest spin moment from 0.25 to 0.17 μB."]}, "run_times": {"relaxation_and_ground_state": ["The learned potential PET-MAD, first guess at the structure, which DFT may not use (4 atoms): 15 s on 4 vCPUs (AMD EPYC).", "r²SCAN single point, 7 runs: from 9 s (4 atoms, 784 k-points, light settings) to 23 s (8 atoms, 392 k-points, spin-polarised, light settings) on 4 vCPUs (Intel Xeon), summing to 1.7 min.", "r²SCAN single point (8 atoms, 1,728 k-points, spin-polarised): 15 s on 16 vCPUs (AMD EPYC).", "r²SCAN relaxation, 2 runs (4 atoms, 675 k-points, spin-polarised, 5 steps): 23 to 33 s each on 4 vCPUs (Intel Xeon).", "r²SCAN relaxation (4 atoms, 3,456 k-points, spin-polarised, 5 steps): 28 s on 16 vCPUs (Intel Xeon).", "r²SCAN single point, 4 runs (8 atoms, 392 k-points, spin-polarised, light settings): 25 to 64 s each on 16 vCPUs (Intel Xeon), summing to 2.6 min.", "r²SCAN single point with band energies (4 atoms, 3,456 k-points, bands at 338 k-points, spin-polarised): 25 s on 16 vCPUs (Intel Xeon).", "r²SCAN single point with density of states (4 atoms, 2,646 k-points, spin-polarised): 17 s on 16 vCPUs (Intel Xeon).", "r²SCAN+SOC single point with density of states (4 atoms, 2,646 k-points): 46 s on 16 vCPUs (Intel Xeon).", "Together these used 88 vCPU-minutes."]}}